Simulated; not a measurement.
{"formula": "Ir4Si5", "space_group": "P2_1/m", "property": "core-level shift in X-ray photoemission", "of": {"line": "Ir 4f", "reference": "iridium, in space group 225"}, "method": {"name": "r²SCAN without spin–orbit coupling, with a core electron lifted to the Fermi level on one atom in a supercell of 72 atoms, and the valence electrons relaxed (ΔSCF). Our own script subtracts the reference crystal's result", "program": "VASP 6.6.1", "known_error": "In our tests on 43 lines of metals it missed the measured shifts by 0.3 eV on average, and Pd's and Pt's in intermetallics were about 0.6 too high."}, "notes": ["The sites of Ir are numbered as the structure lists them, and a value without a site is the mean over its atoms.", "A positive shift is a higher binding energy than the reference's. The initial-state part is from the level's depth in the ground state, and the screening part is positive where the hole is screened less well than in the reference. Satellites, vibrations and surfaces are left out.", "The level's depth is from the crystal's own cell, and the screening part from two runs of the supercell with the same settings, with the hole and without. There the hole's atom is a species of its own, and the others may have softer PAW files.", "The reference was calculated at its measured structure."], "caution": "The crystal's structure or ground state is in some doubt; see the notes after the results.", "values": {"binding_energy_from_the_fermi_level_eV": 60.69, "binding_energy_shift_eV": -0.11, "initial_state_part_eV": -0.66, "screening_part_eV": 0.55, "binding_energy_from_the_fermi_level_by_site_eV": {"Ir1": 60.65, "Ir2": 60.94, "Ir3": 60.81, "Ir4": 60.39}, "binding_energy_shift_by_site_eV": {"Ir1": -0.15, "Ir2": 0.14, "Ir3": 0.01, "Ir4": -0.41}, "initial_state_part_by_site_eV": {"Ir1": -0.69, "Ir2": -0.4, "Ir3": -0.6, "Ir4": -0.93}, "screening_part_by_site_eV": {"Ir1": 0.54, "Ir2": 0.54, "Ir3": 0.61, "Ir4": 0.52}, "counted_from": "the Fermi level", "reference_counted_from": "the Fermi level"}, "structure": {"cell": {"a": 5.912, "b": 3.622, "c": 12.376, "beta": 100.14}, "sites": [["Ir", "2e", 0.1043, 0.25, 0.2733], ["Ir", "2e", 0.2177, 0.25, 0.0489], ["Ir", "2e", 0.2948, 0.25, 0.7306], ["Ir", "2e", 0.2995, 0.25, 0.5009], ["Si", "2e", 0.0296, 0.25, 0.8583], ["Si", "2e", 0.4677, 0.25, 0.2246], ["Si", "2e", 0.4944, 0.25, 0.922], ["Si", "2e", 0.6438, 0.25, 0.6371], ["Si", "2e", 0.8917, 0.25, 0.4256]], "relaxed_in": "r²SCAN", "starting_structure": "a calculated one from the Materials Project"}, "ground_state": {"method": "r²SCAN", "program": "our DFT code", "energy_above_hull_meV_per_atom": 0, "magnetic_order": "none"}, "notes_on_the_results": {"notes": ["The remaining notes are on the crystal's structure and ground state.", "Learned potentials relaxed some other structures of this formula and put them higher, and DFT didn't calculate them, so one may still be lower."]}, "run_times": {"this_property": ["VASP, r²SCAN ground state with its core levels, 2 runs: 13 s (1 atom, 24×24×24 k-mesh) and 7.1 min (18 atoms, 336 k-points) on 16 vCPUs.", "VASP, r²SCAN ΔSCF core-level binding energy from a ground state and a core-hole run, 5 runs: from 4.0 min (27 atoms, 4×4×4 k-mesh) to 18 min (72 atoms, 30 k-points) on 16 vCPUs, summing to 63 min.", "Together these used 19 vCPU-hours.", "Its runs, timed or not, include those on its reference."]}}